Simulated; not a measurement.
{"formula": "TiTa4Mo", "space_group": "C2/m", "property": "relaxed structure and formation energy", "method": {"name": "r²SCAN", "program": "dft", "known_error": "On alloys and other crystals with few anions or none in our tests, it missed measured formation enthalpies by 0.05 eV per atom and volumes by 1.5% on average. Its competing phases and elements may have used any of our builds. Put on one zero, their energies agreed within 0.13 meV per atom in nine of ten, but about one magnetic run in fifty ended in another state."}, "notes": ["A learned potential took the relaxation's first steps, and DFT finished it. No distortion of lower symmetry was looked for, except any that an order of spins or orbitals brings, so the crystal may be unstable against one.", "The values with spin–orbit coupling rest on a further run, with no atom moved. All the others leave it out.", "The hull is built from a list of measured and predicted phases of these elements, in the same method. Most of those were relaxed by a learned potential and then loosely by DFT, which in a few left the potential's cell as it was.", "In our tests the cohesive energies of 22 transition metals missed by 0.4 eV per atom on average, and a compound carries its elements' errors in proportion.", "The states at the Fermi level are averaged over about 0.1 eV.", "A label such as Ta1 counts that element's sites, in the structure's order.", "The formation energy is relative to ω-Ti (lower in r²SCAN than its usual form), bcc Ta and bcc Mo.", "Our list of phases has no other structure of this formula, so none was compared."], "values": {"formation_energy_eV_per_atom": -0.041, "energy_above_hull_meV_per_atom": 44, "cohesive_energy_eV_per_atom": 7.06, "band_gap_eV": 0.0, "states_at_fermi_level_per_eV_per_atom": 1.19, "unenhanced_sommerfeld_coefficient_mJ_per_K2_per_mol_of_atoms": 2.8, "density_g_per_cm3": 13.79, "volume_Å3_per_atom": 17.41, "magnetic_order": "none", "formation_energy_with_spin_orbit_eV_per_atom": -0.049, "band_gap_with_spin_orbit_eV": 0.0, "states_at_fermi_level_with_spin_orbit_per_eV_per_atom": 1.18, "dimensions_of_bonding": 3, "is_polar": false, "nearest_neighbours_Å": {"Ta–Mo": 2.73, "Ti–Ta": 2.83}, "neighbours": {"Ti": "10 Ta (4 at 2.83, 4 at 2.85 and 2 at 3.25 Å), 2 Ti at 3.22 Å and 2 Mo at 3.31 Å", "Ta1": "2 Mo at 2.81 Å, 3 Ti (2 at 2.85 and 1 at 3.25 Å) and 9 Ta at 2.88 to 3.43 Å", "Ta2": "3 Mo (2 at 2.73 and 1 at 3.35 Å), 2 Ti at 2.83 Å and 9 Ta at 2.87 to 3.43 Å", "Mo": "10 Ta (4 at 2.73, 4 at 2.81 and 2 at 3.35 Å), 2 Mo at 3.22 Å and 2 Ti at 3.31 Å"}, "lowest_mixture_of_other_formulas": [{"formula": "Ta5Mo2", "space_group": "C2/m", "share_of_atoms": 0.583, "formation_energy_eV_per_atom": -0.141, "structure_is_from": "Alexandria"}, {"formula": "Ta", "space_group": "P-42_1m", "share_of_atoms": 0.25, "formation_energy_eV_per_atom": -0.01, "lies_below_the_elements_reference": true, "structure_is_from": "the Materials Project"}, {"formula": "Ti", "share_of_atoms": 0.167}], "energy_above_that_mixture_meV_per_atom": 44}, "structure": {"cell": {"a": 10.3, "b": 3.224, "c": 6.623, "beta": 108.27}, "sites": [["Ti", "2a", 0, 0, 0], ["Ta", "4i", 0.3324, 0, 0.1736], ["Ta", "4i", 0.3426, 0, 0.6607], ["Mo", "2c", 0, 0, 0.5]], "relaxed_in": "r²SCAN", "before_relaxation": {"source": "a calculated one from the Alexandria database", "space_group": "C2/m", "cell": {"a": 10.355, "b": 3.235, "c": 6.627, "beta": 108.17}, "sites": [["Ti", "2a", 0, 0, 0], ["Ta", "4i", 0.333, 0, 0.173], ["Ta", "4i", 0.3414, 0, 0.6618], ["Mo", "2c", 0, 0, 0.5]]}}, "notes_on_the_results": {"notes": ["No lower state came from starting with parallel or opposed spins."]}, "run_times": {"relaxation_and_ground_state": ["The learned potential PET-MAD, first guess at the structure, which DFT may not use (6 atoms): 13 s on 4 vCPUs (AMD EPYC).", "r²SCAN single point, 14 runs (6 atoms): from 10 s (384 k-points, light settings) to 27 s (384 k-points, spin-polarised, light settings) on 4 vCPUs (AMD EPYC), summing to 4.8 min.", "r²SCAN single point, 6 runs (12 atoms, spin-polarised): from 14 s (192 k-points, light settings) to 57 s (486 k-points) on 16 vCPUs (AMD EPYC), summing to 2.8 min.", "r²SCAN relaxation (6 atoms, 432 k-points, 6 steps): 13 s on 16 vCPUs (AMD EPYC).", "r²SCAN single point with band energies (6 atoms, 480 k-points, bands at 516 k-points): 14 s on 16 vCPUs (AMD EPYC).", "r²SCAN single point with density of states (6 atoms, 225 k-points, 1,800-point k-mesh for the density of states): 10 s on 16 vCPUs (AMD EPYC).", "r²SCAN+SOC single point with density of states (6 atoms, 225 k-points, 1,800-point k-mesh for the density of states): 25 s on 16 vCPUs (AMD EPYC).", "Together these used 81 vCPU-minutes."]}}